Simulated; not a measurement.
{"series": "Permittivity and gap: rutile TiO₂ with 1 M for Ti in 8 formula units, as a (001) film at −2% biaxial strain", "what_changes": "M", "about": "These values are gathered from the members' own records, and the series may have further members that aren't given here. A pair of members is compared in the methods that have both. The methods disagree on it if two put it in opposite orders, each by more than any stated margin, and it's otherwise too close to tell if one is within that margin. Signs are counted likewise. A percentage is null where the mean size is within the margin. Agreement between methods doesn't show that they're right.", "quantities": [{"quantity": "1000 over the static permittivity normal to the film", "methods_and_checks": ["DFT in VASP at 0 K, in small ordered cells, from structures that the learned potential PET-MAD proposed. Each functional has its own relaxations. A ferroelectric cell's permittivity is that of one frozen domain. So a dopant or strain that makes it more polar can lower it here, and yet raise it at room temperature, by bringing the Curie point nearer. No such permittivity has a check against measurements. Of the checks against measurements that bear on such cells, r²SCAN+rVV10 passed 1 and missed 4, as the members' records say. It missed the check of changes with doping and alloying. A doped cell is one arrangement in one shape of cell, either of which can decide the sign of a change. Undoped rutile TiO₂ is much too soft here. Its permittivity in r²SCAN+rVV10 is about 270 along a and 440 along c, against a measured 90 and 167 at room temperature, and 115 and 251 at 4 K (Samara and Peercy). So it probably turns polar too readily with strain or dopants. In PBEsol even the stress-free crystal distorts, by its vibration at (½, ½, ¼), which the real one doesn't."]}, {"quantity": "1000 over the mean static permittivity", "methods_and_checks": ["DFT in VASP at 0 K, in small ordered cells, from structures that the learned potential PET-MAD proposed. Each functional has its own relaxations. A ferroelectric cell's permittivity is that of one frozen domain. So a dopant or strain that makes it more polar can lower it here, and yet raise it at room temperature, by bringing the Curie point nearer. No such permittivity has a check against measurements. Of the checks against measurements that bear on such cells, r²SCAN+rVV10 passed 1 and missed 4, as the members' records say. It missed the check of changes with doping and alloying. A doped cell is one arrangement in one shape of cell, either of which can decide the sign of a change. Undoped rutile TiO₂ is much too soft here. Its permittivity in r²SCAN+rVV10 is about 270 along a and 440 along c, against a measured 90 and 167 at room temperature, and 115 and 251 at 4 K (Samara and Peercy). So it probably turns polar too readily with strain or dopants. In PBEsol even the stress-free crystal distorts, by its vibration at (½, ½, ¼), which the real one doesn't."]}, {"quantity": "the permittivity between fields of ±1 MV/cm normal to the film", "methods_and_checks": ["DFT in VASP at 0 K, in small ordered cells, from structures that the learned potential PET-MAD proposed. Each functional has its own relaxations. Of the checks against measurements that bear on such cells, r²SCAN+rVV10 passed none and missed 1, as the members' records say. A doped cell is one arrangement in one shape of cell, either of which can decide the sign of a change."], "agreement": {"margin": 5.7, "all methods": {"on_each_pair's_order": {"agree": 9, "disagree": 0, "too_close_to_tell": 1}}}}, {"quantity": "the gap, in eV", "methods_and_checks": ["DFT in VASP at 0 K, in small ordered cells, from structures that the learned potential PET-MAD proposed. Each functional has its own relaxations, but for the hybrids and any G₀W₀, which are on the r²SCAN+rVV10 structures. Of the checks against measurements that bear on such cells, HSE06 passed 1 and missed none, as the members' records say. A doped cell is one arrangement in one shape of cell, either of which can decide the sign of a change."], "agreement": {"margin": 0.02, "all methods": {"on_each_pair's_order": {"agree": 6, "disagree": 0, "too_close_to_tell": 4}}}}]}